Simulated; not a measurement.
{"formula": "RbBaSb", "space_group": "P6_3/mmc", "property": "refractive index and optical absorption", "method": {"name": "r²SCAN+rVV10 by independent particles, moved to HSE06's gap, without excitons, local fields, phonons or spin–orbit coupling", "program": "dft", "known_error": "In our tests on 54 crystals with direct gaps over 1.2 eV, it missed the refractive index measured below the gap by 3% on average, while Abbe numbers were about a quarter too high, and absorption near the edge was often only half the measured."}, "notes": ["If p, d or f levels of Sb form a band edge, spin–orbit coupling mixes them, which can brighten a weak or forbidden transition, though not one that parity forbids, and can shrink the spread between polarisations.", "The remaining notes are on the crystal's structure and ground state.", "Without spin–orbit coupling, a narrow gap in r²SCAN+rVV10 of a compound of Sb, Te, Hg or Tl can be too wide as well as too narrow."], "caution": "Some of these results are doubtful; see the notes after them.", "values": {"refractive_index_at_long_wavelengths": 2.84, "electronic_permittivity": 8.09, "refractive_index_at_589_nm": 3.38, "refractive_index_at_589_nm_by_polarisation": {"across c": 3.4, "along c": 3.36}, "birefringence_at_long_wavelengths": 0.01, "birefringence_at_589_nm": 0.041, "abbe_number": null, "onset_of_direct_absorption_at_1_per_μm_eV": 1.29, "onset_above_band_gap_eV": 0.43, "onset_of_direct_absorption_at_10_per_μm_eV": 1.92, "direct_absorption_at_589_nm_per_μm": 13, "efficiency_of_an_ideal_solar_cell_0.5_μm_thick_by_direct_absorption_percent": 19.0}, "structure": {"cell": {"a": 6.07, "c": 7.444}, "sites": [["Rb", "2a", 0, 0, 0], ["Ba", "2c", "1/3", "2/3", 0.25], ["Sb", "2d", "1/3", "2/3", 0.75]], "relaxed_in": "r²SCAN+rVV10", "starting_structure": "a calculated one from the Alexandria database"}, "ground_state": {"method": "r²SCAN+rVV10", "program": "dft", "energy_above_hull_meV_per_atom": 0, "magnetic_order": "none"}, "notes_on_the_results": {"notes": ["Every transition is moved up by 0.11 eV, which makes the least direct gap 1.14 eV, as in HSE06. The band gap in HSE06 is 0.87 eV, and without phonons nothing is absorbed between the two.", "The transition across r²SCAN+rVV10's least direct gap, at Γ, is weak: its Kane energy 2|p|²/m is 0.06 eV, as a mean over polarisations (0.00 across c and 0.17 along c). The first transition at that point whose mean Kane energy is 1 eV or more lies 0.21 eV higher.", "Some polarisation reaches 1 per μm at 1.24 eV, and at 1.39 eV all of them do, a spread of 0.15 eV. By axis, it is first reached at 1.39 eV across c and 1.24 eV along c.", "Up to 8 eV, the mean ε₂, smoothed by 0.1 eV, has a peak of 10 at 3.0 eV.", "Light of 589 nm lies above the direct gap, so the index there is the real part of a complex one, which we haven't tested and which can change fast with the wavelength. The mean index rises by 0.0295 from 656 to 486 nm, for an Abbe number of 80.8, which doesn't count, since the crystal absorbs at or near those wavelengths.", "Sunlight (AM1.5G) offers 52.1 mA/cm² above the band gap of 0.87 eV, of which a film 500 nm thick on a mirror, with no reflection at its front, absorbs 36.3 by direct transitions. With only the radiative loss of a perfect absorber with that gap, a film's efficiency would be 19.0%.", "The onsets share the error of HSE06's gap. In our tests on 27 semiconductors to which it gave under 1 eV, HSE06 missed the measured gap by 0.2 eV on average."]}, "run_times": {"this_property": ["HSE06 single point with band energies (6 atoms, 100 k-points, bands at 2 k-points): 23 s on 16 vCPUs (Intel Xeon).", "r²SCAN+rVV10 single point with independent-particle optics (6 atoms, 180 k-points, 85 bands, k·p interpolation between the k-points): 42 s on 4 vCPUs (Intel Xeon).", "r²SCAN+rVV10 single point with independent-particle optics (6 atoms, 180 k-points, 1 k-point for the optics, 22 empty bands): 28 s on 4 vCPUs (Intel Xeon).", "Together these used 11 vCPU-minutes."]}}